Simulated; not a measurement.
{"material": "amorphous C₆₀H₄₀ at 1.812 g/cm³", "nominal_atomic_percent": {"C": 60.0, "H": 40.0}, "how_its_cells_were_made": "Learned potentials (NEPs) cooled 6 melts of about 140 atoms (starting temperature 4000 K) at 8.8 to 140 K/ps, at the stated density. Of several coolings of each, the amorphous one of lowest energy was annealed by the learned potential PET-MAD. The amorphous ones were 6 from NEP89. VASP, in r²SCAN+rVV10 without spin, then relaxed each glass's atoms at 0 K. Springs hindered gas molecules from forming while it was hot. The density is an input. So fast a quench leaves far more dangling bonds than a real film has, and the composition may really crystallise or unmix.", "remarks": ["Some of these results are doubtful; see the notes after them."], "cell": "Number 5 of 6. One cell's values scatter about the glass's.", "atoms_in_the_cell": {"C": 84, "H": 56}, "structure": {"method": "A learned potential's quench, last relaxed in r²SCAN+rVV10 by our DFT code.", "cubic_cell_side_angstrom": 9.92, "positions_angstrom": {"C": [[4.4, 2.88, 1.68], [2.34, 1.3, 5.51], [5.99, 8.62, 9.31], [8.83, 3.82, 7.03], [6.34, 9.68, 8.5], [9.6, 0.08, 1.43], [3.07, 2.21, 9.64], [8.83, 6.25, 6.3], [3.71, 5.58, 5.27], [7.79, 4.07, 8.03], [9.75, 7.24, 1.61], [5.75, 1.2, 5.62], [4.32, 2.36, 0.4], [4.95, 3.46, 4.67], [0.8, 4.7, 5.81], [4.67, 1.97, 4.87], [9.6, 2.43, 2.5], [9.68, 5.11, 6.78], [3.53, 1.87, 5.85], [5.74, 5.63, 1.99], [2.87, 3.99, 3.52], [4.0, 6.62, 8.77], [3.8, 4.36, 4.43], [7.73, 0.44, 6.37], [0.92, 9.38, 1.54], [1.37, 1.24, 6.5], [6.02, 1.07, 8.89], [7.41, 6.95, 4.49], [8.89, 7.51, 8.5], [8.01, 3.95, 9.37], [0.94, 3.21, 2.58], [1.91, 8.36, 7.93], [5.47, 9.69, 6.15], [5.1, 6.37, 1.03], [8.34, 7.29, 7.11], [2.48, 9.02, 4.32], [4.9, 0.18, 0.9], [0.63, 1.84, 0.14], [2.86, 1.96, 8.24], [2.4, 4.83, 8.69], [6.47, 4.73, 7.8], [3.47, 7.95, 2.2], [6.73, 9.44, 7.07], [2.32, 7.37, 1.64], [4.63, 7.71, 1.33], [3.63, 8.66, 3.42], [9.21, 0.86, 8.23], [6.14, 3.99, 4.98], [0.48, 1.37, 8.74], [6.93, 4.51, 0.16], [1.9, 2.27, 0.51], [9.51, 1.56, 1.2], [6.77, 7.85, 5.34], [5.23, 8.78, 0.59], [7.83, 1.47, 3.99], [1.5, 7.15, 8.68], [3.75, 2.24, 7.2], [0.26, 0.53, 4.52], [5.05, 5.96, 9.59], [9.55, 9.08, 4.34], [1.57, 1.54, 7.85], [0.18, 0.79, 6.0], [8.52, 7.86, 1.52], [1.4, 4.1, 3.53], [2.57, 6.22, 9.23], [1.02, 7.99, 1.65], [5.24, 1.25, 0.09], [2.03, 2.82, 1.78], [8.44, 9.24, 1.42], [7.22, 1.07, 5.29], [8.44, 6.17, 4.97], [9.33, 1.73, 3.89], [0.53, 4.7, 4.51], [6.83, 4.71, 1.61], [6.01, 5.05, 9.18], [2.41, 6.09, 0.86], [9.05, 0.6, 6.87], [0.23, 6.82, 8.9], [1.84, 0.55, 4.29], [7.3, 8.09, 6.62], [4.97, 8.55, 3.86], [5.64, 8.7, 5.04], [9.09, 5.16, 4.08], [3.22, 3.2, 2.35]], "H": [[9.86, 8.56, 3.45], [7.55, 0.66, 3.3], [2.42, 4.85, 7.61], [9.13, 5.55, 3.07], [9.55, 2.55, 4.58], [7.61, 7.28, 1.47], [5.8, 1.8, 6.53], [5.33, 2.79, 2.21], [1.69, 4.2, 6.17], [5.77, 4.09, 7.26], [5.56, 8.0, 3.12], [1.83, 0.03, 1.46], [7.3, 2.34, 3.6], [6.82, 3.77, 2.17], [4.58, 6.22, 5.07], [8.12, 7.19, 9.21], [9.53, 3.08, 7.4], [6.23, 7.64, 8.95], [4.53, 9.61, 6.71], [8.98, 8.58, 8.67], [2.44, 9.08, 8.57], [6.35, 1.91, 8.3], [9.81, 8.45, 5.19], [4.25, 0.37, 1.75], [6.55, 5.62, 7.18], [3.18, 5.44, 1.25], [5.6, 5.87, 3.03], [6.31, 5.05, 4.95], [4.37, 1.5, 3.92], [8.48, 9.14, 4.32], [8.92, 3.56, 9.8], [8.36, 0.76, 8.89], [4.65, 2.77, 7.48], [4.1, 7.69, 8.81], [2.8, 8.84, 5.34], [8.52, 1.73, 0.78], [8.43, 4.28, 4.02], [1.05, 8.86, 7.49], [3.25, 4.24, 9.03], [1.49, 4.33, 9.01], [7.14, 6.9, 3.45], [1.48, 5.54, 1.01], [9.81, 6.17, 1.63], [0.21, 5.33, 7.72], [8.76, 3.13, 2.42], [4.11, 6.35, 7.72], [3.77, 5.32, 6.33], [0.06, 5.91, 9.46], [7.78, 5.17, 1.95], [2.6, 8.1, 7.12], [8.45, 3.45, 6.08], [2.1, 1.04, 3.35], [2.81, 6.16, 5.08], [6.95, 3.37, 5.31], [7.48, 9.73, 1.3], [1.7, 8.3, 4.11]]}}, "density": {"method": "It's an input.", "g_per_cm3": 1.81}, "pressure": {"method": "The static pressure at that density, in r²SCAN+rVV10 by our DFT code.", "known_error": "It was within 1.5 GPa of VASP's in 19 films. It depends on the quench, and isn't a prediction of a deposited film's stress.", "gpa": 6.4}, "thermal_conductivity": {"method": "Calculated by the harmonic theory of Allen and Feldman, in r²SCAN+rVV10 without spin, by our plane-wave PAW DFT code. That relaxed the cell's atoms again at its volume, to 0.003 eV/Å, and found its force constants by perturbation theory, at 500 eV and the k-point (¼, ¼, ¼). They were interpolated to 4×4×4 wavevectors. The long-ranged forces of the Born charges are left out in this cell, where the filled and empty levels at that k-point, which may be a defect's, lie within 0.5 eV, and the levels there are smeared by 0.05 eV. A mode's diffusivity sums its couplings to the others by the heat flux, and we gave that sum's delta function a Gaussian's standard deviation of 2.5 meV, which is four spacings of the lower half of the modes. The modes have Bose–Einstein statistics, and the structure is frozen at every temperature. Anharmonicity, the long free paths of sound waves, any electrons' heat and a film's interfaces are left out.", "known_error": "It failed its check, and can read far too low. For 17 films of silicon nitride, silicon and carbon at room temperature, it gave a median 0.7 of the measured value, and 0.4 to 1.0 for eight in ten. It told them apart no better than one constant does. Hydrogenated silicon came out at a third of the measured value, and a bulk diamond-like carbon at under a tenth. Three carbon films read 0.8 to 1.5 at room temperature, and 0.4 to 0.9 at 100 K.", "at_300_k_w_per_m_k": 0.952, "along_x_y_and_z_at_300_k_w_per_m_k": [1.04, 0.648, 1.17], "by_temperature_w_per_m_k": {"100 K": 0.363, "150 K": 0.556, "200 K": 0.714, "250 K": 0.845, "300 K": 0.952, "400 K": 1.11, "500 K": 1.23, "600 K": 1.3}}, "notes_on_the_results": {"remarks": ["The cells together hold free molecules, which a real film might lose: 1 C2H6."]}, "run_times": ["r²SCAN+rVV10 relaxation, perturbation theory and Allen–Feldman sums in our DFT code (140 atoms): 595 s on 16 vCPUs (AMD EPYC)."]}